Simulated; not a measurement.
{"formula": "PdS2", "space_group": "Pbca", "property": "effective masses", "method": {"name": "HSE06 with spin–orbit coupling for the electrons and without phonons, as the bare bands' conductivity masses, averaged over each edge's carriers at 300 K", "program": "dft"}, "notes": ["Coordinates of k are in the reciprocal axes of the conventional cell."], "caution": "Some of these results are doubtful; see the notes after them.", "structure": {"cell": {"a": 5.479, "b": 5.562, "c": 7.512}, "sites": [["Pd", "4a", 0, 0, 0], ["S", "8c", 0.1049, 0.1104, 0.4175]], "relaxed_in": "r²SCAN+rVV10", "starting_structure": "a measured one from the Crystallography Open Database"}, "values": {"electron_mass_mₑ": 0.57, "electron_mass_in_the_lightest_direction_mₑ": 0.34, "electron_mass_in_the_heaviest_direction_mₑ": 1.9, "electron_density_of_states_mass_mₑ": 1.6, "effective_density_of_conduction_states_at_300_K_per_cm3": 5.1e+19, "hole_mass_mₑ": 0.69, "hole_mass_in_the_lightest_direction_mₑ": 0.31, "hole_mass_in_the_heaviest_direction_mₑ": 2.4, "hole_density_of_states_mass_mₑ": 1.1, "effective_density_of_valence_states_at_300_K_per_cm3": 2.8e+19}, "ground_state": {"method": "r²SCAN+rVV10", "program": "dft", "energy_above_hull_meV_per_atom": 0, "magnetic_order": "none"}, "notes_on_the_results": {"notes": ["Electrons at 300 K, from the DFT code's levels in HSE06, with spin–orbit coupling. The sums are on a k-mesh of 8,064 points, which is filled where there are carriers. HSE06's levels were found at 75 distinct points, and give a gap of 0.86 eV. The electrons lie in four valleys near k = (0.4, 0.46, 0).", "Over all their valleys, the conductivity mass is 0.34 mₑ along b, 0.54 along a and 1.94 along c, with a harmonic mean of 0.57. Within the layers the mass runs from 0.34 mₑ along b to 0.54 along a, with a harmonic mean of 0.42. The density-of-states mass is 1.61 mₑ, and so the complexity factor is 4.8, which is that mass over the conductivity mass's harmonic mean in all three directions, both unrounded, to the power 3/2. Among the calculated states within 0.1 eV of the edge, the next band lies at least 0.03 eV higher at the same wavevector.", "The sums are corrected by the error that their k-mesh leaves in r²SCAN, which changes the mean mass by 21%.", "Holes at 300 K, from the DFT code's levels in HSE06, without spin–orbit coupling, which in r²SCAN hardly moves the levels near the edge. The sums are on a k-mesh of 2,520 points, which is filled where there are carriers. HSE06's levels were found at 22 distinct points, and give a gap of 0.86 eV. The holes lie in one valley at Γ.", "Over all their valleys, the conductivity mass is 0.31 mₑ along c, 1.59 along b and 2.37 along a, with a harmonic mean of 0.69. Within the layers the mass runs from 1.59 mₑ along b to 2.37 along a, with a harmonic mean of 1.90. The density-of-states mass is 1.07 mₑ, and so the complexity factor is 1.9, which is that mass over the conductivity mass's harmonic mean in all three directions, both unrounded, to the power 3/2. Among the calculated states within 0.1 eV of the edge, the next band lies at least 1.11 eV lower at the same wavevector.", "The remaining notes are on the crystal's structure and ground state.", "Learned potentials relaxed some other structures of this formula and put them higher, and DFT didn't calculate them, so one may still be lower.", "In r²SCAN+rVV10, a gap as narrow as this crystal's is often half the real one, or less."], "on_the_method": {"known_error": "We have no test on so narrow a gap, and in our tests on 15 crystals without moments and with gaps over 1 eV, HSE06's electron masses were typically 10% from the measured ones, while holes' are less sure."}}, "run_times": {"this_property": ["HSE06 single point with band energies, 4 runs (12 atoms, 64 k-points): from 53 s (bands at 4 k-points) to 5.7 min (bands at 19 k-points) on 16 vCPUs (AMD EPYC), summing to 9.6 min.", "HSE06 single point (12 atoms, 64 k-points): 48 s on 16 vCPUs (AMD EPYC).", "r²SCAN single point with band energies, 11 runs (12 atoms, 36 k-points): from 6 s (bands at 4 k-points) to 14 s (bands at 34 k-points) on 4 vCPUs, summing to 1.7 min.", "r²SCAN+SOC single point with band energies, 11 runs (12 atoms, 36 k-points): from 27 s (bands at 31 k-points) to 76 s (bands at 34 k-points) on 16 vCPUs, summing to 9.6 min.", "r²SCAN+SOC single point with band energies, 3 runs (12 atoms, 36 k-points): from 49 s (bands at 2 k-points) to 68 s (bands at 4 k-points) on 4 vCPUs, summing to 2.9 min.", "HSE06+SOC single point with band energies, 7 runs (12 atoms, 32 k-points): from 11 min to 24 min (both of those: bands at 12 k-points) on 16 vCPUs, summing to 2.0 h.", "Together these used 38 vCPU-hours."]}}